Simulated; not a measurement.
{"formula": "Mo2O2(PO4)(P2O7)", "space_group": "Cc", "property": "relaxed structure and formation energy", "method": {"name": "r²SCAN+U (U = 2.7 eV on Mo)", "program": "dft", "known_error": "On oxides and halides with a U in our tests, it missed measured formation enthalpies by 0.03 eV per atom and volumes by 1% on average. Its competing phases and elements may have used any of our builds. Put on one zero, their energies agreed within 0.13 meV per atom in nine of ten, but about one magnetic run in fifty ended in another state."}, "notes": ["The hull is built from a list of measured and predicted phases of these elements, in the same method. Most of those were relaxed by a learned potential and then loosely by DFT, which in a few left the potential's cell as it was.", "The energies of the metals with a U, and of O₂, F₂ and Cl₂, each have a shift that is fitted to measured formation enthalpies.", "A label such as Mo1 counts that element's sites, in the structure's order.", "The formation energy is relative to Mo's fitted energy, black P (measured enthalpies usually start from red P or else from white P, which lies higher) and O₂'s fitted energy.", "The relaxed crystal is itself among the listed phases, one from the Materials Project.", "The gap in r²SCAN+U may be too narrow, but a U on Mo or W can also open a gap in a crystal that is really a metal.", "r²SCAN+U can choose the wrong magnetic order, or give one to a crystal that really has none.", "A U can give moments to a compound with one d electron that really has none, as it does the metal SrVO₃, and VO₂, whose ions really pair."], "caution": "Some of these results are doubtful; see the notes after them.", "structure": {"cell": {"a": 10.659, "b": 14.664, "c": 8.836, "beta": 126.01}, "sites": [["Mo", "4a", 0, 0.0895, 0], ["Mo", "4a", 0.0079, 0.4092, 0.6561], ["P", "4a", 0.1992, 0.2123, 0.8934], ["P", "4a", 0.253, 0.4921, 0.5808], ["P", "4a", 0.3075, 0.2107, 0.2693], ["O", "4a", 0.0819, 0.1405, 0.8579], ["O", "4a", 0.0908, 0.0099, 0.557], ["O", "4a", 0.1199, 0.4317, 0.5518], ["O", "4a", 0.1433, 0.2811, 0.7434], ["O", "4a", 0.1673, 0.1603, 0.232], ["O", "4a", 0.1811, 0.4506, 0.9004], ["O", "4a", 0.2517, 0.2648, 0.0806], ["O", "4a", 0.3061, 0.4461, 0.245], ["O", "4a", 0.3501, 0.1636, 0.9463], ["O", "4a", 0.3786, 0.2778, 0.4242], ["O", "4a", 0.3805, 0.4319, 0.6099], ["O", "4a", 0.4097, 0.0065, 0.5937], ["O", "4a", 0.4262, 0.1411, 0.2891]], "relaxed_in": "r²SCAN+U (U = 2.7 eV on Mo)", "before_relaxation": {"source": "a calculated one from the Alexandria database", "space_group": "Cc", "cell": {"a": 10.755, "b": 14.922, "c": 9.011, "beta": 125.69}, "sites": [["Mo", "4a", 0, 0.0916, 0], ["Mo", "4a", 0.0118, 0.4077, 0.6663], ["P", "4a", 0.2051, 0.2134, 0.9019], ["P", "4a", 0.2548, 0.4909, 0.5853], ["P", "4a", 0.306, 0.2118, 0.2704], ["O", "4a", 0.0865, 0.1426, 0.8633], ["O", "4a", 0.0939, 0.0078, 0.5605], ["O", "4a", 0.124, 0.431, 0.5614], ["O", "4a", 0.1516, 0.2822, 0.7555], ["O", "4a", 0.1653, 0.1623, 0.2318], ["O", "4a", 0.1809, 0.4522, 0.9071], ["O", "4a", 0.2544, 0.2655, 0.0858], ["O", "4a", 0.3103, 0.4474, 0.247], ["O", "4a", 0.3562, 0.1656, 0.9554], ["O", "4a", 0.3745, 0.2786, 0.4225], ["O", "4a", 0.3794, 0.4308, 0.6087], ["O", "4a", 0.4098, 0.0044, 0.5993], ["O", "4a", 0.4264, 0.1429, 0.2943]]}}, "values": {"formation_energy_eV_per_atom": -2.216, "energy_above_hull_meV_per_atom": 10, "band_gap_eV": 1.38, "gap_is_direct": false, "least_direct_gap_eV": 1.4, "density_g_per_cm3": 2.93, "volume_Å3_per_atom": 15.52, "magnetic_order": "ferromagnetic", "kind_of_order_is_decided_in_this_method": false, "net_moment_μB_per_formula_unit": 1.0, "dimensions_of_bonding": 3, "is_polar": true, "nearest_neighbours_Å": {"P–O": 1.48, "Mo–O": 1.66}, "neighbours": {"Mo1": "6 O (1 at 1.66 and 5 at 2.03 to 2.21 Å) [MoO₆ octahedron, uneven bonds, angles 82 to 98°]", "Mo2": "6 O (1 at 1.66, 4 at 1.92 to 1.97 and 1 at 2.21 Å) [MoO₆ octahedron, uneven bonds, angles 81 to 98°]", "P1, P2 and P3": "4 O at 1.48 to 1.61 Å", "O1, O3, O5, O6, O8, O9, O11 and O13": "1 P at 1.51 to 1.56 Å and 1 Mo at 1.92 to 2.05 Å (P–O–Mo 129 to 153°)", "O2 and O12": "1 Mo at 1.66 Å", "O4 and O10": "1 P at 1.48 Å and 1 Mo at 2.21 Å (P–O–Mo 137 to 139°)", "O7": "2 P at 1.60 and 1.61 Å (122° apart)"}, "lowest_mixture_of_other_formulas": [{"formula": "Mo2P4O15", "space_group": "P2_1/c", "share_of_atoms": 0.583, "formation_energy_eV_per_atom": -2.276, "structure_is_from": "the Materials Project"}, {"formula": "Mo2O3(PO4)2", "space_group": "Pnma", "share_of_atoms": 0.417, "formation_energy_eV_per_atom": -2.151, "structure_is_by_analogy": true}], "energy_above_that_mixture_meV_per_atom": 9}, "notes_on_the_results": {"notes": ["DFT reaches this structure both by itself and after a learned potential has taken the relaxation's first steps. No distortion of lower symmetry was looked for, except any that an order of spins or orbitals brings, so the crystal may be unstable against one.", "The lowest orders that were compared lie within 1 meV per magnetic atom of each other, so in this method the crystal would order only below about 10 K, if at all, unless other pairs of spins couple more strongly.", "Through its 6 O, each Mo shares corners with 5 P. Through their 4 O, P1 and P3 each share corners with 3 Mo and 1 P (P–O–P 122°). Through its 4 O, P2 shares corners with 4 Mo.", "The crystal lies 10 meV per atom above another structure of this formula, one from the Materials Project in space group P2_1/c. That structure has a formation energy of −2.225 eV per atom and 15.6 Å³ per atom, and is listed with 72 atoms in its primitive cell. On its own mesh of k-points, that structure's gap is 1.0 eV in r²SCAN+U (a full calculation may find another magnetic order, and a gap that differs by about 1 eV).", "The magnetic order is undecided, since the lowest states are too close to rank with confidence.", "Occupations of the d shells' natural orbitals, out of 1 for each spin, with U = 2.7 eV on Mo: Mo1, majority 0.97, 0.42, 0.38, 0.37, 0.31 and minority 0.39, 0.31 × 2, 0.30, 0.14; Mo2, majority 0.43, 0.39 × 2, 0.37, 0.32 and minority 0.43, 0.39 × 2, 0.37, 0.30.", "The electrons with a U may settle in several states, and this is the lowest that a search found in this cell.", "The band gap is indirect, from a point near k = (0.51, 0.03, −0.11) to Γ. Both edges of the gap belong to the majority spin. The least direct gap within one spin lies at a point near k = (0.45, 0.07, −0.04). Here k is in the reciprocal axes of the conventional cell."]}, "run_times": {"relaxation_and_ground_state": ["The learned potential PET-MAD, first guess at the structure, which DFT may not use (36 atoms): 19 s on 4 vCPUs (AMD EPYC).", "r²SCAN+U single point, 22 runs: from 10 s (36 atoms, 3×3×3 k-mesh, light settings) to 67 s (72 atoms, 40 k-points, spin-polarised) on 16 vCPUs, summing to 10 min.", "r²SCAN+U search for the lowest filling of the orbitals, 3 runs (36 atoms, 4 k-points, spin-polarised, light settings): 18 to 73 s each on 4 vCPUs (AMD EPYC), summing to 2.6 min.", "r²SCAN+U relaxation, 2 runs (36 atoms, spin-polarised, 9 steps): 36 s (16 k-points) and 97 s (3×3×3 k-mesh) on 16 vCPUs (AMD EPYC).", "r²SCAN+U single point with band energies, 2 runs (36 atoms, 80 k-points, spin-polarised): 78 s (bands at 33 k-points) and 90 s (bands at 70 k-points) on 16 vCPUs (AMD EPYC).", "Together these used 4.3 vCPU-hours."]}}